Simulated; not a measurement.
{"formula": "In2HfF11", "space_group": "Ibam", "property": "relaxed structure and formation energy", "method": {"name": "r²SCAN", "program": "dft", "known_error": "On oxides and halides in our tests, it missed measured formation enthalpies by 0.07 eV per atom and volumes by 1% on average. Its competing phases and elements may have used any of our builds. Put on one zero, their energies agreed within 0.13 meV per atom in nine of ten, but about one magnetic run in fifty ended in another state."}, "notes": ["The values with spin–orbit coupling rest on a further run, with no atom moved and the spins started along c. All the others leave it out.", "The hull is built from a list of measured and predicted phases of these elements, in the same method. Most of those were relaxed by a learned potential and then loosely by DFT, which in a few left the potential's cell as it was.", "In our tests the cohesive energies of 22 transition metals missed by 0.4 eV per atom on average, and a compound carries its elements' errors in proportion.", "A label such as F1 counts that element's sites, in the structure's order.", "The formation energy is relative to tetragonal In, hcp Hf and F₂ molecules.", "Our list of phases has no other structure of this formula, so none was compared.", "Where the moments lie on non-metals, the gap in r²SCAN can be far narrower than a hybrid functional's.", "r²SCAN can choose the wrong magnetic order, or give one to a crystal that really has none."], "caution": "Some of these results are doubtful; see the notes after them.", "values": {"formation_energy_eV_per_atom": -2.982, "energy_above_hull_meV_per_atom": 83, "cohesive_energy_eV_per_atom": 4.47, "band_gap_eV": 1.33, "gap_is_direct": false, "least_direct_gap_eV": 1.37, "density_g_per_cm3": 5.23, "volume_Å3_per_atom": 13.99, "magnetic_order": "ferromagnetic", "kind_of_order_is_decided_in_this_method": false, "net_moment_μB_per_formula_unit": 1.0, "formation_energy_with_spin_orbit_eV_per_atom": -2.979, "band_gap_with_spin_orbit_eV": 1.33, "dimensions_of_bonding": 3, "is_polar": false, "nearest_neighbours_Å": {"F–F": 2.03, "Hf–F": 2.09, "In–F": 2.09}, "neighbours": {"In": "7 F at 2.09 to 2.31 Å", "Hf": "8 F (4 at 2.09 and 4 at 2.12 Å) [HfF₈ square antiprism]", "F1": "2 F at 2.03 Å (180° apart) and 2 In at 2.31 Å", "F2": "1 F at 2.03 Å and 2 In at 2.10 and 2.13 Å", "F3": "1 Hf at 2.09 Å and 1 In at 2.09 Å (Hf–F–In 165°)", "F4": "1 In at 2.09 Å and 1 Hf at 2.12 Å (In–F–Hf 157°)"}, "lowest_mixture_of_other_formulas": [{"formula": "InF3", "space_group": "R-3c", "share_of_atoms": 0.476, "formation_energy_eV_per_atom": -2.804, "structure_is_from": "the Materials Project"}, {"formula": "InHf3F15", "space_group": "R-3c", "share_of_atoms": 0.452, "formation_energy_eV_per_atom": -3.815, "structure_is_by_analogy": true}, {"formula": "F2", "space_group": "C2/c", "share_of_atoms": 0.071, "formation_energy_eV_per_atom": -0.048, "structure_is_from": "the Materials Project"}], "energy_above_that_mixture_meV_per_atom": 83}, "structure": {"cell": {"a": 7.791, "b": 9.784, "c": 10.275}, "sites": [["In", "8j", 0.1661, 0.305, 0], ["Hf", "4a", 0, 0, 0.25], ["F", "4d", 0.5, 0, 0], ["F", "8j", 0.1067, 0.6897, 0], ["F", "16k", 0.0973, 0.1662, 0.1457], ["F", "16k", 0.2078, 0.0728, 0.3638]], "relaxed_in": "r²SCAN", "before_relaxation": {"source": "a calculated one from the Alexandria database", "space_group": "Ibam", "cell": {"a": 7.92, "b": 9.834, "c": 10.381}, "sites": [["In", "8j", 0.1641, 0.3073, 0], ["Hf", "4a", 0, 0, 0.25], ["F", "4d", 0.5, 0, 0], ["F", "8j", 0.1088, 0.6913, 0], ["F", "16k", 0.0949, 0.1654, 0.1452], ["F", "16k", 0.2075, 0.0727, 0.3619]]}}, "notes_on_the_results": {"notes": ["DFT reaches this structure both by itself and after a learned potential has taken the relaxation's first steps. No distortion of lower symmetry was looked for, except any that an order of spins or orbitals brings, so the crystal may be unstable against one.", "The lowest orders that were compared lie within 1 meV per magnetic atom of each other, so in this method the crystal would order only below about 10 K, if at all, unless other pairs of spins couple more strongly.", "Through its 7 F, In shares corners with 3 In and 4 Hf. Through its 8 F, Hf shares corners with 8 In.", "The magnetic order is undecided, since the lowest states are too close to rank with confidence.", "The band gap is indirect, from the zone-boundary point k = (0, 0, 1) to a point near k = (0.06, 0.39, 0). Both edges of the gap belong to the minority spin. The least direct gap within one spin lies at the zone-boundary point k = (0, 0, 1). Here k is in the reciprocal axes of the conventional cell."]}, "run_times": {"relaxation_and_ground_state": ["The learned potential PET-MAD, first guess at the structure, which DFT may not use (28 atoms): 13 s on 4 vCPUs (AMD EPYC).", "r²SCAN single point, 6 runs (28 atoms): from 11 s (3×3×3 k-mesh, light settings) to 61 s (3×3×3 k-mesh, spin-polarised) on 4 vCPUs, summing to 2.9 min.", "r²SCAN single point, 9 runs (spin-polarised): from 9 s (28 atoms, 3×3×3 k-mesh, light settings) to 56 s (56 atoms, 64 k-points) on 16 vCPUs (AMD EPYC), summing to 2.8 min.", "r²SCAN relaxation, 2 runs (28 atoms, spin-polarised): 18 s (3×3×3 k-mesh, 6 steps) and 49 s (96 k-points, 10 steps) on 16 vCPUs (AMD EPYC).", "r²SCAN single point with band energies, 3 runs (28 atoms, spin-polarised): from 13 s (3×3×3 k-mesh, bands at 15 k-points) to 28 s (128 k-points, bands at 45 k-points) on 16 vCPUs (AMD EPYC), summing to 60 s.", "r²SCAN+SOC single point with band energies (28 atoms, 3×3×3 k-mesh, bands at 15 k-points): 31 s on 16 vCPUs (AMD EPYC).", "Together these used 1.7 vCPU-hours."]}}